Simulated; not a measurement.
{"material": "amorphous SiO₂/largely crystalline HfO₂ with an oxide layer of 75% Ce and 25% Sr", "family": "dipole layers between amorphous silica and largely crystalline hafnia", "design": {"dopant": "Sr", "codopant": "Ce", "share": 75}, "added_cations_1e14_per_cm2": {"Ce": 5.44, "Sr": 1.81}, "method": "Learned potentials made this structure. NEP89 quenched the two films, and PET-MAD relaxed them, and then, with every mass set to 25 u, melted the middle of the stack at 5000 K, held it at 3200 K for 4.5 ps, cooled it to 1400 K in 9 ps and then to 100 K, and relaxed it. r²SCAN at 500 eV (PAW, Γ point, dipole correction) then relaxed it for up to 12 steps, towards 0.12 eV/Å. Atoms tagged 0 stayed where the potentials put them, and those tagged 2 moved as one body. The undoped stacks' and crystalline oxides' values were calculated beforehand in the DFT code, with the same PAW files. A threshold shift is the vacuum step of a blank, which is the same stack with a layer of HfO₂, less this stack's.", "check_against_measurements": "This method missed its check: for six elements, differences between mean shifts were 0.32 V off, where 0.25 was allowed and predicting no change gives 0.44. That supports a large change's direction, and not its size. The other quantities are unchecked. No measured shift was compared for Ce. Measured with Sr alone, in other stacks: the most negative of five caps of unknown dose (Kirsch et al., Applied Physics Letters, 2008), whose shifts were 0.25 to 0.6 V in size (Sivasubramani et al., VLSI Symposium 2007).", "limits": "There is no silicon channel, gate metal or fixed charge, and the layer was put at the interface by hand. The potentials have no explicit long-range electrostatics. PET-MAD's energies favour large dipoles more than r²SCAN's do, so it probably exaggerates differences between layers. The slab's free faces can set its gap. The melt's height is fixed by an assumed volume for each oxide, which the added thickness mostly repeats.", "note": "This is one small glass. Its step scatters from glass to glass by 0.6 to 1.2 V, depending on the layer, so only the mean of many is a prediction. A state's shares are as the DFT code divides it among the atoms, and another division would give other shares.", "zero_of_the_shifts": "The blank only adds HfO₂ to HfO₂, which should shift nothing, yet its vacuum step lies 0.26 ± 0.05 V from that of the stack with no layer, for an unknown cause. So the zero of these shifts is unsure by about that much, and those from the blank were mostly more negative than the measured ones.", "threshold_shift_of_all_cells_V": {"mean": -0.599, "standard_error": 0.063, "cells": 122, "mean_from_the_stack_with_no_layer": -0.347}, "r2SCAN": {"vacuum_step_hafnia_less_silica_eV": -1.103, "slab_gap_eV": 1.438, "highest_filled_state_shares": {"Si": 0.0, "O": 0.92, "Hf": 0.03, "Ce": 0.04, "Sr": 0.0}, "lowest_empty_state_shares": {"Si": 0.0, "O": 0.04, "Hf": 0.0, "Ce": 0.96, "Sr": 0.0}, "threshold_shift_V": -0.437, "largest_force_left_eV_per_angstrom": 0.087, "dopants": {"Ce": {"effective_coordination_number": 5.37, "oxygen_bond_angstrom": 2.269, "share_of_its_oxygens_on_Si": 0.54, "share_of_its_oxygens_on_Hf": 0.42}, "Sr": {"effective_coordination_number": 5.68, "oxygen_bond_angstrom": 2.534, "share_of_its_oxygens_on_Si": 0.62, "share_of_its_oxygens_on_Hf": 0.46}}, "Si_O_Si_bridges": 41, "oxygens_on_one_Si": 15, "O_O_bonds": 0}, "structure_from_the_learned_potentials": {"cell_angstrom": [10.5, 10.5, 30.0], "elements": "Si O Si O O O O Si Si Si O Si Si O O O O O Si O O O Si Si O O Si O O Si Si O Si O O O O O Si O O Si O O O O O Si Si O O O O Si Si O O O O O O Si Si O O O O Si O Si O O O Hf Hf O Hf Hf O Hf Hf O O O O O O O O O Hf Hf Hf O O O O O O O Hf Hf Hf Hf O O O O Hf O O O Hf O O Hf O O O O O Hf O O O O O Hf O O O O Hf O Hf Hf Hf Hf O O O O O Hf O O Ce O Sr O O O Ce O Ce O Ce Ce Ce O O O O O Sr O", "tags": "1111100100001101100111010101011000010011100001010010110000011100101110112221112112112111112221111212111212121111121222121121221211121111121112211111111111111111111111", "positions_angstrom": [[5.166, 7.999, 11.007], [7.176, 0.942, 9.688], [1.654, 4.251, 10.76], [1.828, 0.779, 13.018], [5.343, 1.917, 10.58], [4.228, 0.771, 6.249], [3.615, 0.023, 8.604], [9.988, 6.21, 10.341], [8.544, 1.323, 6.365], [1.654, 8.799, 6.869], [7.317, 7.693, 6.346], [6.32, 3.353, 6.401], [6.84, 5.609, 10.003], [7.233, 3.796, 10.088], [10.498, 6.438, 8.79], [6.345, 6.858, 11.079], [8.453, 5.804, 10.625], [3.289, 8.769, 6.7], [4.272, 9.977, 7.219], [5.81, 9.496, 10.774], [1.792, 3.031, 11.777], [0.04, 7.344, 11.363], [1.027, 1.058, 6.08], [6.427, 2.486, 9.489], [3.034, 5.487, 8.266], [3.766, 5.394, 14.596], [7.544, 6.204, 6.989], [9.673, 9.984, 13.109], [8.376, 9.32, 8.229], [4.861, 4.247, 14.117], [7.453, 0.81, 16.081], [3.107, 3.1, 7.375], [0.102, 6.146, 7.211], [7.594, 2.522, 5.816], [7.888, 10.376, 5.949], [6.27, 4.961, 13.636], [9.104, 5.886, 6.682], [1.35, 9.315, 8.411], [1.257, 1.505, 11.707], [9.358, 10.263, 10.431], [0.163, 4.852, 11.005], [2.081, 4.222, 7.91], [1.308, 1.248, 7.686], [0.946, 4.78, 6.903], [2.177, 1.953, 5.302], [2.831, 5.35, 10.817], [8.712, 1.345, 8.009], [6.014, 0.555, 11.346], [7.343, 9.203, 6.949], [6.665, 4.953, 6.409], [8.728, 10.473, 15.547], [1.139, 9.95, 5.822], [5.05, 0.515, 12.669], [3.846, 5.877, 9.624], [8.544, 0.18, 9.133], [5.803, 9.532, 7.341], [6.145, 2.661, 7.88], [0.892, 7.412, 6.561], [7.179, 6.339, 8.568], [7.534, 0.839, 12.114], [1.488, 3.627, 9.275], [9.095, 0.371, 11.946], [2.012, 0.276, 8.797], [4.918, 3.121, 5.564], [4.254, 7.943, 12.349], [10.025, 1.533, 5.72], [1.658, 0.783, 10.293], [0.234, 7.135, 12.998], [5.245, 5.082, 9.679], [3.613, 2.255, 6.075], [4.164, 7.471, 9.79], [4.127, 3.238, 13.074], [2.065, 9.628, 22.849], [9.071, 7.957, 23.979], [0.332, 5.52, 22.371], [1.225, 5.889, 13.408], [9.071, 2.609, 21.719], [1.968, 2.264, 17.582], [9.08, 4.531, 22.876], [3.887, 5.934, 18.194], [5.579, 8.027, 20.338], [7.321, 6.712, 24.107], [0.323, 5.824, 16.314], [7.301, 1.124, 21.636], [5.569, 1.564, 23.553], [3.671, 1.092, 17.729], [9.175, 9.688, 19.05], [5.577, 7.408, 18.443], [5.711, 4.985, 18.099], [5.676, 1.757, 19.812], [3.812, 0.229, 23.386], [7.313, 0.228, 23.398], [5.568, 7.965, 23.972], [3.904, 6.315, 20.296], [3.83, 3.636, 21.314], [1.945, 6.771, 18.604], [9.936, 3.738, 14.636], [3.823, 9.151, 24.689], [8.799, 4.738, 18.334], [9.071, 1.561, 23.569], [0.346, 0.35, 19.606], [9.008, 9.108, 17.122], [3.77, 0.347, 19.64], [3.832, 5.523, 22.369], [2.019, 1.876, 19.718], [2.07, 1.565, 23.551], [5.574, 8.01, 14.767], [2.06, 7.058, 22.172], [9.05, 3.878, 16.421], [3.785, 1.112, 21.563], [7.37, 6.447, 20.252], [3.819, 8.923, 20.748], [2.07, 2.641, 21.745], [5.582, 4.537, 22.866], [0.162, 6.217, 20.402], [0.31, 0.227, 23.396], [5.562, 7.057, 22.167], [3.821, 6.71, 24.11], [9.326, 7.255, 18.34], [0.317, 9.147, 24.698], [2.111, 2.316, 15.513], [7.32, 6.144, 18.066], [7.311, 9.15, 24.698], [7.389, 0.193, 17.61], [2.08, 4.535, 22.868], [0.322, 6.706, 24.116], [7.334, 3.652, 21.319], [7.336, 5.521, 22.369], [0.321, 3.62, 21.314], [0.501, 0.882, 17.656], [7.357, 9.046, 20.627], [5.57, 9.63, 22.837], [7.333, 0.398, 19.692], [0.327, 8.897, 20.714], [0.234, 5.621, 18.319], [9.118, 7.894, 20.307], [5.588, 2.637, 21.734], [2.067, 7.96, 23.978], [5.088, 3.149, 15.295], [0.386, 3.649, 17.458], [0.385, 1.085, 21.581], [9.074, 7.054, 22.171], [9.065, 9.624, 22.852], [2.079, 7.935, 20.268], [1.162, 8.342, 13.599], [7.425, 7.923, 16.672], [1.481, 4.505, 15.106], [9.03, 1.618, 19.862], [5.466, 2.763, 17.56], [7.75, 2.388, 16.274], [5.452, 9.818, 19.074], [9.228, 6.856, 13.586], [0.694, 10.214, 14.738], [5.966, 0.462, 15.546], [3.334, 7.639, 14.199], [0.2, 8.843, 16.183], [4.015, 1.378, 14.208], [7.259, 6.787, 14.457], [5.149, 9.018, 16.751], [3.776, 7.369, 16.664], [3.008, 4.192, 17.68], [7.728, 5.377, 16.101], [2.095, 9.746, 19.209], [10.088, 1.721, 11.836], [8.714, 3.859, 12.38], [3.193, 9.69, 15.036]]}, "structure_after_r2SCAN": {"cell_angstrom": [10.5, 10.5, 30.0], "elements": "Si O Si O O O O Si Si Si O Si Si O O O O O Si O O O Si Si O O Si O O Si Si O Si O O O O O Si O O Si O O O O O Si Si O O O O Si Si O O O O O O Si Si O O O O Si O Si O O O Hf Hf O Hf Hf O Hf Hf O O O O O O O O O Hf Hf Hf O O O O O O O Hf Hf Hf Hf O O O O Hf O O O Hf O O Hf O O O O O Hf O O O O O Hf O O O O Hf O Hf Hf Hf Hf O O O O O Hf O O Ce O Sr O O O Ce O Ce O Ce Ce Ce O O O O O Sr O", "tags": "1111100100001101100111010101011000010011100001010010110000011100101110112221112112112111112221111212111212121111121222121121221211121111121112211111111111111111111111", "positions_angstrom": [[5.198, 8.001, 10.936], [7.182, 0.943, 9.696], [1.666, 4.268, 10.764], [1.889, 0.754, 12.971], [5.343, 1.902, 10.546], [4.228, 0.771, 6.249], [3.615, 0.023, 8.604], [9.994, 6.213, 10.334], [8.544, 1.323, 6.365], [1.654, 8.799, 6.869], [7.317, 7.693, 6.346], [6.32, 3.353, 6.401], [6.848, 5.601, 9.997], [7.247, 3.791, 10.074], [10.498, 6.438, 8.79], [6.357, 6.845, 11.078], [8.463, 5.798, 10.624], [3.289, 8.769, 6.7], [4.272, 9.977, 7.219], [5.89, 9.466, 10.676], [1.795, 3.057, 11.805], [0.058, 7.366, 11.326], [1.027, 1.058, 6.08], [6.42, 2.498, 9.477], [3.034, 5.487, 8.266], [3.834, 5.341, 14.397], [7.544, 6.204, 6.989], [9.734, 9.961, 13.062], [8.376, 9.32, 8.229], [4.929, 4.188, 13.946], [7.514, 0.757, 15.938], [3.107, 3.1, 7.375], [0.102, 6.146, 7.211], [7.594, 2.522, 5.816], [7.888, 10.376, 5.949], [6.352, 4.884, 13.467], [9.104, 5.886, 6.682], [1.35, 9.315, 8.411], [1.292, 1.519, 11.696], [9.388, 10.267, 10.407], [0.172, 4.863, 11.005], [2.081, 4.222, 7.91], [1.308, 1.248, 7.686], [0.946, 4.78, 6.903], [2.177, 1.953, 5.302], [2.848, 5.362, 10.812], [8.712, 1.345, 8.009], [6.075, 0.529, 11.26], [7.343, 9.203, 6.949], [6.665, 4.953, 6.409], [8.804, 10.432, 15.426], [1.139, 9.95, 5.822], [5.116, 0.424, 12.579], [3.862, 5.87, 9.608], [8.544, 0.18, 9.133], [5.803, 9.532, 7.341], [6.145, 2.661, 7.88], [0.892, 7.412, 6.561], [7.179, 6.339, 8.568], [7.585, 0.835, 12.087], [1.502, 3.631, 9.285], [9.143, 0.362, 11.921], [2.012, 0.276, 8.797], [4.918, 3.121, 5.564], [4.263, 7.976, 12.254], [10.025, 1.533, 5.72], [1.676, 0.809, 10.284], [0.286, 7.156, 12.948], [5.255, 5.063, 9.685], [3.613, 2.255, 6.075], [4.209, 7.462, 9.721], [4.206, 3.166, 12.918], [2.107, 9.537, 22.668], [9.113, 7.866, 23.799], [0.374, 5.429, 22.19], [1.312, 5.929, 13.326], [9.115, 2.528, 21.547], [2.024, 2.206, 17.437], [9.123, 4.44, 22.696], [3.926, 5.875, 18.01], [5.61, 7.94, 20.159], [7.364, 6.621, 23.926], [0.429, 5.761, 16.148], [7.344, 1.056, 21.464], [5.611, 1.474, 23.373], [3.73, 1.017, 17.556], [9.205, 9.618, 18.892], [5.609, 7.349, 18.243], [5.755, 4.917, 17.917], [5.709, 1.667, 19.649], [3.854, 0.138, 23.206], [7.355, 0.138, 23.217], [5.611, 7.874, 23.792], [3.97, 6.244, 20.107], [3.872, 3.562, 21.133], [2.0, 6.7, 18.447], [10.02, 3.664, 14.491], [3.866, 9.06, 24.509], [8.843, 4.688, 18.146], [9.114, 1.47, 23.389], [0.384, 0.271, 19.432], [9.037, 9.022, 16.981], [3.81, 0.278, 19.477], [3.874, 5.433, 22.189], [2.069, 1.804, 19.544], [2.113, 1.474, 23.371], [5.592, 7.956, 14.632], [2.102, 6.967, 21.992], [9.112, 3.827, 16.257], [3.822, 1.042, 21.393], [7.408, 6.38, 20.046], [3.859, 8.855, 20.589], [2.112, 2.559, 21.581], [5.624, 4.446, 22.686], [0.197, 6.148, 20.219], [0.353, 0.136, 23.216], [5.604, 6.966, 21.986], [3.863, 6.619, 23.929], [9.363, 7.196, 18.157], [0.359, 9.056, 24.517], [2.138, 2.216, 15.374], [7.349, 6.082, 17.877], [7.353, 9.059, 24.517], [7.413, 0.119, 17.45], [2.123, 4.444, 22.687], [0.364, 6.615, 23.935], [7.375, 3.576, 21.138], [7.379, 5.43, 22.188], [0.366, 3.543, 21.133], [0.567, 0.808, 17.47], [7.387, 8.968, 20.463], [5.613, 9.539, 22.657], [7.373, 0.319, 19.537], [0.363, 8.829, 20.54], [0.279, 5.563, 18.155], [9.152, 7.816, 20.141], [5.63, 2.556, 21.572], [2.11, 7.869, 23.797], [5.138, 3.126, 15.157], [0.438, 3.586, 17.302], [0.428, 1.009, 21.399], [9.116, 6.963, 21.991], [9.107, 9.533, 22.671], [2.117, 7.872, 20.103], [1.205, 8.37, 13.546], [7.451, 7.868, 16.475], [1.567, 4.417, 14.933], [9.066, 1.542, 19.682], [5.528, 2.691, 17.409], [7.813, 2.333, 16.127], [5.475, 9.734, 18.891], [9.296, 6.868, 13.559], [0.732, 10.246, 14.715], [6.035, 0.417, 15.382], [3.336, 7.593, 14.088], [0.248, 8.788, 16.084], [4.085, 1.318, 14.106], [7.269, 6.752, 14.296], [5.156, 9.001, 16.597], [3.802, 7.288, 16.476], [3.054, 4.133, 17.48], [7.787, 5.322, 15.905], [2.139, 9.673, 19.038], [10.128, 1.711, 11.833], [8.677, 3.793, 12.297], [3.306, 9.644, 15.012]]}, "run_times": ["melt and quench of 2 cells with the learned potential PET-MAD, 64 runs (166 atoms): 2,033 to 5,588 s each on 4 vCPUs (AMD EPYC, Intel Xeon).", "r²SCAN relaxation, 128 runs (166 atoms): 487 to 14,001 s each on 16 vCPUs (AMD EPYC, Intel Xeon).", "HSE06 single point, 4 runs (166 atoms): 531 to 1,068 s each on 16 vCPUs (AMD EPYC, Intel Xeon)."]}